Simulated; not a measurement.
{"formula": "AgCuF4", "space_group": "P2_1/c", "property": "effective masses", "method": {"name": "r²SCAN without spin–orbit coupling or phonons, as the bare bands' conductivity masses, averaged over each edge's carriers at 300 K", "program": "The DFT code and BoltzTraP2 26.3.1", "known_error": "We have no test on magnets or on bands as narrow as its holes', whose masses depend strongly on the functional, and whose real carriers often hop as small polarons."}, "notes": ["A carrier's mass is the harmonic mean over directions.", "The distance to the next band is the least at one k-point, among the states within 0.1 eV of the edge.", "The moments are held in their order, which a real crystal may have lost at 300 K. Another order, even of nearly the same energy, can halve or double a heavy mass.", "Values are capped at 50 mₑ. A heavier mass is only rough, and the interpolation's noise can make it far too light.", "The remaining notes are on the crystal's structure and ground state.", "r²SCAN can choose the wrong magnetic order, or give one to a crystal that really has none."], "caution": "Some of these results are doubtful; see the notes after them.", "values": {"electron_mass_mₑ": 2.6, "electron_masses_by_direction_mₑ": {"at 3° from a": 1.6, "along b": 2.0, "at 3° from the normal to the ab plane": "over 50"}, "electron_density_of_states_mass_mₑ": 6.3, "effective_density_of_conduction_states_at_300_K_per_cm3": 3.9e+20, "distance_to_the_next_conduction_band_of_its_spin_eV": 0.0, "hole_mass_mₑ": 5.5, "hole_masses_by_direction_mₑ": {"along c": 3.8, "along b": 4.5, "normal to the bc plane": 18}, "hole_density_of_states_mass_mₑ": 5.5, "effective_density_of_valence_states_at_300_K_per_cm3": 3.2e+20, "distance_to_the_next_valence_band_of_its_spin_eV": 0.19}, "structure": {"cell": {"a": 5.592, "b": 5.127, "c": 5.709, "beta": 107.51}, "sites": [["Ag", "2a", 0, 0, 0], ["Cu", "2d", 0.5, 0, 0.5], ["F", "4e", 0.1898, 0.1708, 0.4346], ["F", "4e", 0.3532, 0.6864, 0.7015]], "relaxed_in": "r²SCAN", "starting_structure": "a calculated one, made by putting other elements into a structure from the Materials Project or the Crystallography Open Database and relaxing it with the learned potential PET-OMat"}, "ground_state": {"method": "r²SCAN", "program": "dft", "energy_above_hull_meV_per_atom": 12, "magnetic_order": "antiferromagnetic", "kind_of_order_is_decided_in_this_method": false}, "notes_on_the_results": {"notes": ["Electrons: 1.56 mₑ at 3° from a, 1.98 along b and 71 at 3° from the normal to the ab plane, with a harmonic mean of 2.59. Their density-of-states mass, with all bands and valleys, is 6.27 mₑ. At the edge's own wavevector, the next band of its spin lies 0.07 eV higher. Among the states within 0.1 eV of the edge, that vertical distance falls to zero.", "The gap of these bands, 0.24 eV, is well under HSE06's, 2.16, but HSE06 can overstate the gaps of such compounds, so either may be the nearer.", "The real crystal may be a metal, without these band edges.", "The magnetic cell is twice as large as the crystal's primitive cell. That folds the bands, so the next band can be the same one, brought from another wavevector.", "The remaining notes are on the crystal's structure and ground state.", "The magnetic order is undecided, since a last start reached a state below the one that is given, and no other orders were tried there.", "Relaxed from the opposed order's symmetrised structure and larger moments, the crystal reaches a state with parallel spins that lies 33 meV per Ag or Cu atom below the state that is given.", "Without a U, the gap in r²SCAN of a compound with moments on an open d shell can be several times too narrow."]}, "run_times": {"this_property": ["r²SCAN single point with band energies, 7 runs (24 atoms, 120 k-points, spin-polarised): from 28 s (bands at 1 k-point) to 2.6 min (bands at 320 k-points) on 16 vCPUs (AMD EPYC), summing to 11 min.", "BoltzTraP2, band interpolation and Boltzmann transport (24 atoms, 8 bands, 605 irreducible k-points): 29 s on 4 vCPUs (AMD EPYC).", "Together these used 3.0 vCPU-hours."]}}